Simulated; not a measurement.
{"formula": "Ba2UCd2As4", "space_group": "C2/m", "property": "Bader charges", "method": {"name": "r²SCAN+rVV10, with Bader's analysis of the density", "program": "our DFT code", "known_error": "In our tests on over 100 crystals, our DFT code's and VASP's mean charges of an element differed by 0.01 e in the median, and by about 0.3 e at most, in perchlorates, where our DFT code's match a calculation with all the electrons."}, "notes": ["Sites are numbered by element in the order of the structure's list, and are given only where an element's atoms differ by 0.05 e or more.", "A Bader charge is not an oxidation state: in a salt it's usually smaller, and in an alloy it also counts how the atoms share the space.", "Our own script averages the atoms' charges, and gives any maximum of the density on a bond between two like atoms of a non-metal or metalloid to those atoms.", "Electrons between the atoms, as in an electride, count as an atom's unless the density has a maximum there.", "The values leave out spin–orbit coupling.", "The remaining notes are on the crystal's structure and ground state.", "A partly filled 5f shell has several states in r²SCAN, and a calculation can end in one that is up to 0.1 eV per atom above the lowest, with another gap and another ranking of the magnetic orders. In our tests, r²SCAN's volumes for metals with moments on uranium ran from 4% too small to 7% too large.", "DFT can miss strong correlation in the 5f bands of uranium, so the real states at the Fermi level may be quite different.", "r²SCAN+rVV10 can give a metal moments that are too large, or that the real one lacks, and can choose the wrong order."], "caution": "The crystal's structure or ground state is in some doubt; see the notes after the results.", "structure": {"cell": {"a": 15.759, "b": 4.32, "c": 7.776, "beta": 109.88}, "sites": [["Ba", "4i", 0.1308, 0, 0.5707], ["U", "2a", 0, 0, 0], ["Cd", "4i", 0.3245, 0, 0.008], ["As", "4i", 0.2021, 0, 0.2081], ["As", "4i", 0.491, 0, 0.2457]], "relaxed_in": "r²SCAN+rVV10", "starting_structure": "a calculated one from the Alexandria database"}, "values": {"mean_charges_e": {"Ba": 1.34, "U": 1.71, "Cd": 0.36, "As": -1.28}, "charges_of_unlike_sites_e": {"As1": -1.21, "As2": -1.35}, "mean_basin_volumes_Å3": {"Ba": 28.1, "U": 22.1, "Cd": 20.2, "As": 32.6}}, "ground_state": {"method": "r²SCAN+rVV10", "program": "our DFT code", "energy_above_hull_meV_per_atom": 0, "magnetic_order": "antiferromagnetic"}, "notes_on_the_results": {"notes": ["The remaining notes are on the crystal's structure and ground state.", "The ground state's moments on uranium are the spins alone, without the orbital moments that spin–orbit coupling brings. The real moments on uranium, and their order, may be quite different, and in many such metals they vanish."]}, "run_times": {"this_property": ["Our DFT code, r²SCAN+rVV10 single point with Bader charges (18 atoms, 216 k-points, spin-polarised): 7.8 min on 16 vCPUs (Intel Xeon)."]}}